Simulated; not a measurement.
{"fragment": "BH3", "formula": "BH3", "covered_by": "Cl*, 7 in the cell, or 6.9 a nm²", "face": "Ru(0001)", "about": "Part of a network of reactions for the thermal atomic layer deposition of Ru on itself. The slab was cut from the crystal at rev-vdW-DF2's lattice (a = 2.711, c = 4.276 Å), and is 6.4 Å thick, with its lowest 50% of atoms held. In rev-vdW-DF2's tests of this slab with Cl, CO and an adatom, a finer k-mesh than the energies' moved an energy of adsorption by up to 0.01 eV (0.5%), a wider cell (where the site was the same) by 0.01 eV (0.6%), and more held layers by 0.07 eV (3.3%), where the percentages are of those energies' mean size.", "method": "Plane-wave PAW DFT in our DFT code. rev-vdW-DF2 made the structures and vibrations, from starts that learned potentials proposed, and r²SCAN+rVV10, optB88-vdW and RPBE are single points on those structures. optB88-vdW is close kin to rev-vdW-DF2, so their agreement shows little. RPBE has no dispersion, so it binds large fragments too weakly, to the slab and to each other. A star marks what is adsorbed. Energies are electronic, with no zero-point energy unless they say so. PET-MAD ran with D3 dispersion. The slab is Ru64, with its lowest 32 atoms held, in a cell of 1.02 nm² by 22.5 Å, with a dipole correction. Its k-mesh is 2×2 shifted for structures and 3×3 shifted for energies, which are extrapolated from a Gaussian smearing of 0.2 eV. Each energy had a search for lower electronic states. rev-vdW-DF2's also tested for a magnet, and the other methods have spin only where it found one. In a bond or a structure the slab's atoms are marked (s) and the layer's (l), and z is from the slab's highest atom under the layer alone. Atoms count as bonded within 1.22 times the sum of their covalent radii plus 0.1 Å, and hollows of different stacking aren't told apart. Wavenumbers are with the slab held still, so by the reduced mass the stretch of a bond to one of its atoms is too low, by up to about half where that atom is much the lighter. The layer is held still too, so the stretch of a heavy atom's bond to one of its light atoms can be several times too low. The layer's copies are spectators, and whatever the equation names is added to them. Every structure has that same count, which stay whole on the slab but are arranged anew, and its energy is taken against the layer alone, as its own search arranged it, which needn't be the lowest way. What is added can squeeze the spectators into the rest of a small cell, which can cost more than on a wide face at this coverage. Only a metal atom that is added, bare or in a complex, may bond to spectators, and not if one of its ligands is their like. Any other bond to one counts as another species, and so as another step. Whether such a layer would form, or last at a process's temperature, isn't tested here.", "the_layer_alone_in_rev-vdW-DF2": {"copies_by_their_bonds": {"Cl to 2 Ru": 6, "Cl to 3 Ru": 1}}, "known_errors": ["Against 9 binding energies of H, O and small molecules on Ru, Rh and Ir, derived from measurements, the mean absolute error was 0.33 eV (29% of the mean size) in rev-vdW-DF2, 0.49 (43%) in r²SCAN+rVV10, 0.33 (29%) in optB88-vdW and 0.29 (25%) in RPBE. In rev-vdW-DF2, all of them were too strong. RPBE's error is mostly that of NH₃ and two alkanes, which it binds too weakly or not at all. In rev-vdW-DF2, 7 differences between them of over 0.2 eV (0.61 on average) were 25% off, and 100% had the right sign. So rev-vdW-DF2 missed our pass mark (0.2 eV and 25%, with differences under 50% off and 85% right in sign). Trends between faces are barely tested. No measured case had a halogen, a precursor or a large ligand, or was on Mo or a compound.", "That check is of clean faces. Among spectators only two values were checked, water's binding among O on Ru and CO's barrier to burning among O on Rh (with 0.44 of a layer, against the measured 0.5), and the mean absolute error was 0.18 eV (20% of the mean size) in rev-vdW-DF2, 0.33 (37%) in r²SCAN+rVV10, 0.18 (21%) in optB88-vdW and 0.27 (30%) in RPBE. These are too few for a pass.", "A lower arrangement may exist. A fragment that is no step's reactant has seldom had such a start.", "Of 161 random states and tops on covered faces, a search twice as long from another seed found one lower by over 0.1 eV for 29 (18%), by 1.12 eV at most, and only a higher one for 25. It found one for 1 of the 2 that had none.", "In 14 random cases with no spin in the narrower cells, VASP's r²SCAN+rVV10 gave the saddles' heights over their two ends within 0.008 eV of this program's on average (1.0% of their mean size), and 0.04 eV at worst."], "search": "The learned potential PET-MAD relaxed 72 starts, and then 32 changes to the lowest. Some were set aside, as it bonded to a spectator (13 starts). Another learned potential relaxed the lowest again. DFT relaxed 5 of the proposed structures.", "reaction": "BH3(g) → BH3*", "its_energy_eV": {"covered": {"rev-vdW-DF2": -1.58, "r²SCAN+rVV10": -1.75, "optB88-vdW": -1.38, "RPBE": -0.79, "range": "0.96 eV, 70% of their mean size (0.37 eV without RPBE)", "signs": "agree"}, "clean": {"rev-vdW-DF2": -3.0, "r²SCAN+rVV10": -3.34, "optB88-vdW": -2.76, "RPBE": -2.37}}, "rise_from_the_clean_face_eV": {"rev-vdW-DF2": 1.42, "r²SCAN+rVV10": 1.59, "optB88-vdW": 1.38, "RPBE": 1.58, "range": "0.21 eV, 14% of their mean size (0.21 eV without RPBE)", "signs": "agree"}, "in_rev-vdW-DF2": {"bonded": "B to 3 Ru; H to 1 Ru (×2)", "bonded_on_the_clean_face": "B to 3 Ru; H to 1 Ru (×3)", "bonds_to_the_slab_Å": {"B1–Ru(s)": [2.22, 2.25, 2.26], "H2–Ru(s)": [1.75], "H3–Ru(s)": [1.74]}, "own_bonds_Å": {"B1–H2": 1.35, "B1–H3": 1.37, "B1–H4": 1.21}, "bader_charge_e": -0.2, "bader_charges_e": {"B1": 1.02, "H2": -0.36, "H3": -0.35, "H4": -0.51}, "work_function_eV": {"the_layer_alone": 5.51, "with_it": 5.58}, "wavenumbers_cm-1": "297 313 458 470 640 719 765 1383 1446 1649 1678 2507", "to_the_nearest_spectators_Å": ["H2–Cl(l) 2.83", "H3–Cl(l) 3.02", "H3–Cl(l) 3.20"], "structure_Å": "B1 0.00 0.00 1.62; H2 -0.14 1.34 1.71; H3 -1.22 -0.62 1.71; H4 0.40 -0.23 2.73; Ru(s) 1.46 -0.79 0.09; Ru(s) 0.08 1.54 -0.02; Ru(s) -1.27 -0.79 -0.02; Cl(l) 1.09 3.82 2.31; Cl(l) -3.71 1.07 2.02; Cl(l) -1.08 -3.81 1.98"}, "run_times": ["a search for a fragment's layers with the learned potential PET-MAD (77 atoms): 969 s on 16 vCPUs (AMD EPYC).", "anneals by molecular dynamics, and relaxations with a learned potential, and not DFT (71 atoms): 131 s on one shared H100.", "relaxations with a learned potential, and not DFT, 2 runs (71 to 75 atoms): 1 s each on one shared H100.", "rev-vdW-DF2 relaxation of a slab in our DFT code, 9 runs (71 to 75 atoms): 69 to 261 s each on 16 vCPUs (AMD EPYC, Intel Xeon).", "rev-vdW-DF2 single point on a slab in our DFT code, with a search for lower electronic states, 3 runs (71 to 75 atoms): 17 to 308 s each on 16 vCPUs (AMD EPYC).", "a search for a fragment's poses with the learned potential PET-MAD (68 atoms): 91 s on 16 vCPUs (AMD EPYC).", "a search for a fragment's poses among spectators with the learned potential PET-MAD (75 atoms): 444 s on 16 vCPUs (Intel Xeon).", "r²SCAN+rVV10 single point on a slab in our DFT code, with a search for lower electronic states, 2 runs (71 to 75 atoms): 113 to 140 s each on 16 vCPUs (AMD EPYC).", "optB88-vdW single point on a slab in our DFT code, with a search for lower electronic states, 2 runs (71 to 75 atoms): 39 to 53 s each on 16 vCPUs (AMD EPYC).", "RPBE single point on a slab in our DFT code, with a search for lower electronic states, 2 runs (71 to 75 atoms): 28 to 53 s each on 16 vCPUs (AMD EPYC, Intel Xeon).", "rev-vdW-DF2 force constants of an adsorbate by finite differences in our DFT code (75 atoms): 551 s on 16 vCPUs (Intel Xeon)."]}